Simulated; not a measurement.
{"material": "amorphous Hf₇₅Ti₁₆Sr₉ oxide", "nominal_atomic_percent": {"Hf": 25.77, "O": 65.64, "Sr": 3.09, "Ti": 5.5}, "how_its_cells_were_made": "The learned potential PET-MAD-S 1.6 cooled 6 melts of about 101 atoms (starting temperature 4100 to 4400 K) at 91 to 96 K/ps, with its pressure corrected to DFT's, to 45% of their starting temperature, and then to 300 K in a few ps. VASP, in r²SCAN+rVV10 without spin, then relaxed each glass's atoms and volume at 0 K. Springs kept the hot anions from pairing. So fast a quench leaves more disorder than a real glass has, and the composition may really crystallise or unmix.", "cell": "Number 6 of 6. One cell's values scatter about the glass's.", "atoms_in_the_cell": {"Hf": 26, "O": 66, "Sr": 4, "Ti": 5}, "structure": {"method": "A learned potential's quench, last relaxed in r²SCAN+rVV10 by our DFT code.", "cubic_cell_side_angstrom": 10.971, "positions_angstrom": {"Hf": [[9.8, 7.86, 7.24], [8.18, 9.51, 4.33], [0.04, 0.13, 6.38], [3.18, 2.01, 0.57], [5.6, 6.2, 10.83], [1.01, 0.67, 9.49], [10.46, 4.94, 2.71], [2.78, 7.21, 8.25], [9.5, 10.92, 1.23], [2.72, 9.62, 0.08], [7.27, 3.67, 1.26], [0.94, 4.37, 10.12], [3.73, 10.48, 8.03], [4.8, 9.13, 5.57], [1.11, 0.7, 2.86], [4.79, 5.58, 5.38], [6.9, 3.44, 6.64], [3.97, 4.28, 8.2], [6.99, 0.11, 7.1], [6.32, 0.3, 1.67], [5.93, 2.31, 9.64], [7.06, 6.58, 2.84], [8.17, 7.99, 0.19], [9.24, 2.27, 9.35], [0.18, 7.85, 10.15], [4.78, 8.58, 2.58]], "O": [[9.11, 3.77, 1.89], [1.7, 6.36, 10.23], [4.0, 4.11, 4.09], [1.65, 0.21, 0.86], [3.43, 3.94, 1.15], [10.93, 3.82, 4.14], [8.11, 9.28, 7.63], [3.17, 5.95, 6.62], [6.71, 2.15, 2.48], [3.47, 8.76, 9.39], [10.13, 6.85, 0.74], [0.14, 6.89, 3.22], [4.31, 6.03, 9.15], [3.08, 0.36, 9.88], [1.43, 2.48, 10.46], [0.87, 4.86, 1.16], [8.68, 5.68, 3.72], [3.17, 8.67, 6.88], [4.42, 9.77, 1.0], [5.56, 7.31, 6.38], [7.75, 1.87, 8.11], [6.67, 7.52, 9.64], [10.07, 0.83, 10.42], [6.74, 5.09, 5.37], [9.98, 9.18, 0.42], [5.94, 4.24, 10.8], [6.73, 1.74, 5.72], [10.13, 4.04, 9.38], [0.89, 0.94, 4.85], [8.62, 8.17, 2.44], [10.48, 1.49, 2.19], [1.8, 0.24, 7.64], [4.17, 10.96, 6.09], [4.74, 3.73, 6.41], [5.43, 0.81, 8.37], [5.15, 1.44, 0.43], [9.08, 0.08, 5.65], [6.02, 4.85, 2.35], [6.21, 7.76, 1.27], [0.94, 9.65, 9.76], [9.35, 7.77, 9.33], [5.62, 9.46, 7.67], [0.07, 9.17, 6.33], [3.92, 6.67, 1.0], [3.46, 8.74, 4.08], [6.65, 10.08, 5.43], [7.6, 10.15, 0.47], [4.95, 6.55, 3.58], [10.61, 1.49, 7.97], [2.86, 1.65, 2.56], [5.32, 10.53, 3.18], [10.42, 6.13, 6.22], [3.96, 2.87, 9.56], [6.47, 8.36, 3.79], [1.95, 4.35, 8.38], [8.17, 0.0, 2.82], [8.86, 7.92, 5.28], [8.84, 3.94, 6.21], [7.73, 2.25, 10.75], [1.51, 8.21, 1.11], [8.01, 6.61, 7.23], [6.14, 3.92, 8.41], [0.74, 7.41, 8.16], [10.84, 9.91, 2.76], [7.65, 6.0, 0.79], [2.49, 5.97, 2.98]], "Sr": [[1.56, 7.53, 5.09], [8.85, 2.15, 4.02], [4.57, 1.71, 4.43], [0.34, 3.88, 6.51]], "Ti": [[6.77, 7.94, 7.81], [10.48, 8.14, 2.13], [2.07, 6.39, 1.29], [4.09, 4.93, 2.55], [8.69, 5.78, 5.61]]}}, "density": {"method": "The volume that VASP's r²SCAN+rVV10 gave after the learned potential's quench.", "known_error": "It was 4% from the measured density (root mean square) in 45 oxide glasses and dense films.", "g_per_cm3": 7.91}, "thermal_conductivity": {"method": "Calculated by the harmonic theory of Allen and Feldman, in r²SCAN+rVV10 without spin, by our plane-wave PAW DFT code. That relaxed the cell's atoms again at its volume, to 0.003 eV/Å, and found its force constants by perturbation theory, at 500 eV and Γ. They were interpolated to 4×4×4 wavevectors, with the long-ranged forces of the Born charges. A mode's diffusivity sums its couplings to the others by the heat flux, and we gave that sum's delta function a Gaussian's standard deviation of 1.1 meV, which is four spacings of the lower half of the modes. The modes have Bose–Einstein statistics, and the structure is frozen at every temperature. Anharmonicity, the long free paths of sound waves, any electrons' heat and a film's interfaces are left out.", "known_error": "It usually reads low, and it failed its check on films. For about 55 bulk oxide glasses at room temperature, it gave a median 0.8 of the measured value, and 0.65 to 1.1 for eight in ten. About a quarter of those were measured as diffusivities, which we multiplied by our own heat capacities. For 19 oxide and nitride films the median was 0.8 too, but that range was 0.5 to 1.6, and it predicted the changes between one laboratory's films no better than assuming none. In–Zn and In–Ga–Zn oxides read 0.45 to 0.75, and no oxide of Hf or Zr could be checked. Other temperatures are nearly unchecked, and the cold values can be much lower still, as Si₃N₄'s was at 100 K.", "at_300_k_w_per_m_k": 0.744, "along_x_y_and_z_at_300_k_w_per_m_k": [0.812, 0.677, 0.741], "by_temperature_w_per_m_k": {"100 K": 0.375, "150 K": 0.51, "200 K": 0.613, "250 K": 0.689, "300 K": 0.744, "400 K": 0.812, "500 K": 0.851, "600 K": 0.874}}, "dielectric_response": {"method": "Perturbation theory in r²SCAN+rVV10 by our DFT code, on a shifted 2×2×2 mesh, with the ions' part from the harmonic modes at Γ. One soft mode can dominate that part in a cell.", "known_error": "These weren't themselves checked against measurements. In 356 oxide cells both constants were a median 2% above those of a method in VASP, whose static constant erred by about 25% against measured oxides. That one was 1.6 to 1.8 times too high for five of nine films with much La or Zr, and only 0.4 to 0.6 of the four highest measured constants, those of Nb₂O₅, SrTa₂O₆, LaLuO₃ and a bismuth borate.", "electronic_dielectric_constant": 4.2, "static_dielectric_constant": 18.0, "mean_born_charges_e": {"Hf": 4.79, "O": -2.4, "Sr": 2.74, "Ti": 4.55}}, "run_times": ["r²SCAN+rVV10 relaxation, perturbation theory with a field and Allen–Feldman sums in our DFT code (101 atoms): 960 s on 16 vCPUs (AMD EPYC)."]}